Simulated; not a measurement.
{"material": "amorphous SiO₂/largely crystalline HfO₂ with an oxide layer of 75% U and 25% Yb", "family": "dipole layers between amorphous silica and largely crystalline hafnia", "design": {"dopant": "U", "codopant": "Yb", "share": 25}, "added_cations_1e14_per_cm2": {"U": 5.44, "Yb": 1.81}, "method": "Learned potentials made this structure. NEP89 quenched the two films, and PET-MAD relaxed them, and then, with every mass set to 25 u, melted the middle of the stack at 5000 K, held it at 3200 K for 4.5 ps, cooled it to 1400 K in 9 ps and then to 100 K, and relaxed it. r²SCAN in VASP at 420 eV (PAW, Γ point, dipole correction) then relaxed it for up to 12 steps, towards 0.12 eV/Å. Atoms tagged 0 stayed where the potentials put them, and those tagged 2 moved as one body. A threshold shift is the vacuum step of a blank, which is the same stack with a layer of HfO₂, less this stack's. The learned potential is poor for open 4f shells, so it melted Lu in place of Yb, and only the DFT relaxation tells the two apart. There Yb is trivalent, with its 4f electrons held in the core, so their levels are left out of the gap. Our DFT code has no PAW file of Eu, Gd or Yb with 4f in the core, so VASP calculated these cells. The undoped ones are our DFT code's.", "check_against_measurements": "This method missed its check: for six elements, differences between mean shifts were 0.32 V off, where 0.25 was allowed and predicting no change gives 0.44. That supports a large change's direction, and not its size. The other quantities are unchecked. No measured shift was compared for U. No measured shift was compared for Yb.", "limits": "There is no silicon channel, gate metal or fixed charge, and the layer was put at the interface by hand. The potentials have no explicit long-range electrostatics. PET-MAD's energies favour large dipoles more than r²SCAN's do, so it probably exaggerates differences between layers. The slab's free faces can set its gap. The melt's height is fixed by an assumed volume for each oxide, which the added thickness mostly repeats.", "note": "This is one small glass. Its step scatters from glass to glass by 0.6 to 1.2 V, depending on the layer, so only the mean of many is a prediction. A state's shares are of its weight inside VASP's PAW spheres, and another division would give other shares.", "zero_of_the_shifts": "The blank only adds HfO₂ to HfO₂, which should shift nothing, yet its vacuum step lies 0.26 ± 0.05 V from that of the stack with no layer, for an unknown cause. So the zero of these shifts is unsure by about that much, and those from the blank were mostly more negative than the measured ones. This layer's mean shift is negative from the blank and positive from the stack with no layer, so the calculation doesn't show which way it moves a threshold.", "threshold_shift_of_all_cells_V": {"mean": -0.079, "standard_error": 0.065, "cells": 127, "mean_from_the_stack_with_no_layer": 0.186}, "r2SCAN": {"vacuum_step_hafnia_less_silica_eV": -0.576, "slab_gap_eV": 0.321, "highest_filled_state_shares": {"O": 0.94, "Si": 0.0, "Hf": 0.06, "U": 0.0, "Yb": 0.0}, "lowest_empty_state_shares": {"O": 0.04, "Si": 0.0, "Hf": 0.0, "U": 0.96, "Yb": 0.0}, "threshold_shift_V": -0.713, "largest_force_left_eV_per_angstrom": 0.238, "dopants": {"U": {"effective_coordination_number": 4.08, "oxygen_bond_angstrom": 1.986, "share_of_its_oxygens_on_Si": 0.25, "share_of_its_oxygens_on_Hf": 0.42}, "Yb": {"effective_coordination_number": 5.43, "oxygen_bond_angstrom": 2.206, "share_of_its_oxygens_on_Si": 0.6, "share_of_its_oxygens_on_Hf": 0.1}}, "Si_O_Si_bridges": 41, "oxygens_on_one_Si": 14, "O_O_bonds": 0}, "structure_from_the_learned_potentials": {"cell_angstrom": [10.5, 10.5, 30.0], "elements": "O O O Si O Si Si Si Si O O O Si O O Si O O Si O Si O O Si O Si O Si O Si O O O O O Si O O Si O Si O O O O O O Si O O O O O O O Si O Si Si Si Si O Si O O O O O Si O O O O Hf O Hf Hf O O O O O O O O O Hf Hf O O O Hf O Hf O O O O Hf O Hf O O O Hf O Hf Hf O O O O Hf Hf Hf O Hf Hf O Hf O O O Hf Hf Hf O O O Hf O Hf O O O O O O O O Hf O O O O U O O U O O O Yb O U O O O O O O U O O O O O Yb O O O U U", "tags": "10100111100101111100001100001000111111010101001000010001111010110101010022122122122221112121112222212211211121221221111211112212122111212111122211111111111111111111111111111", "positions_angstrom": [[3.11, 5.473, 9.908], [8.64, 5.703, 7.461], [1.253, 7.994, 10.198], [5.654, 4.928, 6.651], [6.681, 10.021, 8.761], [5.881, 0.874, 9.065], [10.371, 3.094, 13.3], [3.631, 6.49, 11.072], [1.771, 4.916, 9.178], [6.353, 4.644, 8.098], [8.553, 8.902, 7.343], [7.752, 6.538, 11.933], [1.719, 0.686, 8.442], [6.867, 3.206, 15.185], [6.879, 4.118, 11.898], [8.51, 1.157, 10.307], [3.068, 2.377, 11.134], [9.118, 2.614, 10.511], [2.967, 1.622, 5.873], [2.766, 3.223, 5.562], [8.082, 9.222, 8.84], [2.188, 3.916, 7.931], [9.028, 0.011, 9.322], [0.412, 8.437, 15.561], [8.873, 7.211, 5.314], [7.969, 4.474, 8.308], [9.904, 9.843, 5.302], [2.728, 4.519, 6.516], [9.328, 4.104, 12.516], [0.227, 0.651, 5.843], [0.451, 7.987, 6.684], [4.494, 1.259, 5.38], [2.572, 6.579, 12.31], [6.965, 1.616, 10.047], [8.322, 4.798, 9.845], [2.545, 8.338, 9.323], [1.13, 1.54, 9.654], [8.127, 8.135, 10.009], [8.563, 2.838, 5.92], [2.478, 10.268, 11.651], [8.208, 5.837, 5.89], [2.476, 9.886, 8.938], [2.876, 1.287, 7.467], [4.611, 0.657, 10.046], [8.455, 3.114, 7.534], [5.592, 3.574, 5.786], [0.81, 4.025, 14.163], [9.53, 8.482, 6.13], [0.432, 0.506, 7.459], [6.58, 5.996, 5.843], [1.726, 0.815, 5.181], [3.826, 7.918, 10.282], [4.114, 5.325, 6.777], [0.811, 6.047, 8.47], [7.326, 1.817, 5.505], [8.232, 8.051, 11.644], [4.449, 0.958, 12.807], [1.48, 2.567, 10.843], [6.462, 5.694, 12.394], [1.43, 6.865, 7.218], [3.626, 0.833, 11.367], [1.761, 5.754, 6.067], [8.416, 3.918, 11.202], [1.046, 4.045, 10.327], [8.563, 4.352, 5.234], [9.581, 2.363, 19.651], [5.712, 1.647, 7.618], [5.099, 6.036, 11.614], [5.797, 2.002, 6.048], [9.645, 8.473, 12.3], [2.737, 7.598, 7.848], [9.898, 2.016, 5.539], [8.288, 3.128, 23.006], [9.762, 10.127, 24.39], [1.414, 8.28, 21.252], [9.764, 3.127, 24.39], [1.924, 8.377, 23.287], [0.65, 8.812, 18.845], [0.558, 4.875, 24.758], [3.038, 6.627, 23.003], [7.426, 9.709, 18.274], [5.759, 6.629, 22.809], [8.617, 1.378, 24.819], [3.365, 4.877, 24.817], [8.286, 6.63, 23.007], [4.136, 3.739, 13.944], [5.784, 3.382, 20.711], [8.274, 5.341, 19.654], [0.557, 8.378, 24.761], [7.623, 10.261, 15.25], [5.758, 10.127, 22.809], [8.076, 1.127, 19.367], [1.912, 5.461, 16.586], [6.181, 10.314, 16.888], [0.511, 3.126, 22.802], [5.806, 1.377, 24.766], [3.04, 3.127, 23.002], [8.617, 8.379, 24.819], [4.512, 3.126, 24.393], [9.399, 0.729, 17.23], [7.175, 1.378, 23.294], [3.364, 1.378, 24.816], [7.002, 7.321, 16.674], [0.048, 3.077, 16.622], [7.176, 4.878, 23.293], [4.423, 4.55, 19.842], [3.502, 5.16, 18.222], [0.801, 10.021, 20.537], [0.508, 10.126, 22.804], [4.618, 1.696, 20.092], [0.509, 6.628, 22.804], [8.618, 4.88, 24.818], [9.111, 8.437, 18.503], [7.173, 8.379, 23.296], [1.927, 4.876, 23.287], [1.566, 1.452, 20.937], [0.9, 6.416, 20.556], [0.251, 4.875, 17.464], [10.388, 9.804, 14.756], [4.508, 10.127, 24.394], [4.127, 7.175, 17.506], [3.964, 6.494, 14.869], [2.415, 6.711, 19.194], [6.919, 3.649, 17.136], [1.926, 1.378, 23.286], [9.762, 6.628, 24.39], [7.961, 7.268, 19.623], [5.806, 4.877, 24.763], [7.038, 4.89, 21.225], [4.509, 6.626, 24.393], [5.761, 3.126, 22.808], [2.669, 8.518, 18.166], [9.327, 10.073, 19.995], [7.096, 1.567, 21.01], [3.364, 8.377, 24.815], [9.806, 4.938, 20.86], [0.557, 1.378, 24.758], [9.766, 8.014, 16.612], [1.852, 4.827, 21.241], [4.222, 10.122, 17.522], [0.502, 3.267, 20.665], [3.036, 10.128, 23.003], [8.286, 10.128, 23.006], [5.805, 8.377, 24.768], [0.704, 2.24, 12.203], [8.466, 10.422, 13.558], [4.91, 1.172, 15.396], [2.872, 8.964, 13.882], [3.208, 1.376, 18.874], [8.559, 4.766, 17.548], [10.176, 6.353, 18.844], [5.291, 9.047, 15.333], [1.328, 8.482, 12.197], [3.521, 2.992, 17.816], [5.629, 2.752, 13.652], [1.781, 8.985, 16.364], [7.061, 3.562, 19.162], [1.554, 0.99, 17.958], [1.326, 4.079, 18.917], [6.34, 5.718, 13.984], [5.348, 4.886, 17.073], [0.314, 1.182, 16.108], [6.737, 1.615, 17.608], [9.636, 1.876, 14.18], [8.946, 0.502, 11.77], [2.789, 9.924, 19.672], [7.234, 9.057, 12.496], [2.04, 5.667, 14.315], [7.001, 1.574, 13.123], [2.004, 1.222, 15.1], [0.784, 7.357, 14.426], [3.703, 10.317, 14.753], [5.508, 6.807, 15.797]]}, "structure_after_r2SCAN": {"cell_angstrom": [10.5, 10.5, 30.0], "elements": "O O O Si O Si Si Si Si O O O Si O O Si O O Si O Si O O Si O Si O Si O Si O O O O O Si O O Si O Si O O O O O O Si O O O O O O O Si O Si Si Si Si O Si O O O O O Si O O O O Hf O Hf Hf O O O O O O O O O Hf Hf O O O Hf O Hf O O O O Hf O Hf O O O Hf O Hf Hf O O O O Hf Hf Hf O Hf Hf O Hf O O O Hf Hf Hf O O O Hf O Hf O O O O O O O O Hf O O O O U O O U O O O Yb O U O O O O O O U O O O O O Yb O O O U U", "tags": "10100111100101111100001100001000111111010101001000010001111010110101010022122122122221112121112222212211211121221221111211112212122111212111122211111111111111111111111111111", "positions_angstrom": [[3.206, 5.478, 9.826], [8.64, 5.703, 7.461], [1.388, 7.93, 10.267], [5.654, 4.928, 6.651], [6.681, 10.021, 8.761], [5.918, 0.897, 9.061], [10.506, 3.12, 13.333], [3.82, 6.482, 10.959], [1.814, 4.94, 9.17], [6.353, 4.644, 8.098], [8.553, 8.902, 7.343], [7.963, 6.502, 11.906], [1.719, 0.686, 8.442], [7.144, 3.307, 14.995], [7.003, 4.085, 11.862], [8.598, 1.184, 10.232], [3.143, 2.397, 11.138], [9.234, 2.627, 10.446], [2.967, 1.622, 5.873], [2.766, 3.223, 5.562], [8.082, 9.222, 8.84], [2.188, 3.916, 7.931], [9.06, 0.007, 9.266], [0.833, 8.412, 15.43], [8.873, 7.211, 5.314], [7.969, 4.474, 8.308], [9.904, 9.843, 5.302], [2.728, 4.519, 6.516], [9.419, 4.056, 12.528], [0.227, 0.651, 5.843], [0.451, 7.987, 6.684], [4.494, 1.259, 5.38], [2.843, 6.53, 12.262], [7.046, 1.637, 10.012], [8.377, 4.795, 9.832], [2.608, 8.338, 9.318], [1.171, 1.569, 9.658], [8.192, 8.159, 10.028], [8.563, 2.838, 5.92], [2.568, 10.28, 11.631], [8.208, 5.837, 5.89], [2.462, 9.881, 8.938], [2.876, 1.287, 7.467], [4.671, 0.679, 10.058], [8.455, 3.114, 7.534], [5.592, 3.574, 5.786], [0.917, 4.089, 14.2], [9.53, 8.482, 6.13], [0.432, 0.506, 7.459], [6.58, 5.996, 5.843], [1.726, 0.815, 5.181], [3.952, 7.935, 10.202], [4.114, 5.325, 6.777], [0.811, 6.047, 8.47], [7.326, 1.817, 5.505], [8.419, 8.023, 11.642], [4.576, 0.988, 12.806], [1.559, 2.592, 10.837], [6.622, 5.686, 12.295], [1.43, 6.865, 7.218], [3.703, 0.858, 11.376], [1.761, 5.754, 6.067], [8.546, 3.911, 11.178], [1.13, 4.085, 10.36], [8.563, 4.352, 5.234], [10.064, 2.428, 19.449], [5.712, 1.647, 7.618], [5.319, 6.04, 11.426], [5.797, 2.002, 6.048], [9.839, 8.48, 12.275], [2.737, 7.598, 7.848], [9.898, 2.016, 5.539], [8.832, 3.191, 22.785], [10.306, 10.19, 24.169], [1.952, 8.342, 21.039], [10.308, 3.19, 24.17], [2.469, 8.44, 23.066], [1.089, 8.782, 18.718], [1.102, 4.938, 24.537], [3.582, 6.69, 22.782], [7.803, 9.748, 18.203], [6.303, 6.692, 22.588], [9.161, 1.441, 24.598], [3.91, 4.94, 24.596], [8.83, 6.693, 22.786], [4.34, 3.786, 13.869], [6.297, 3.39, 20.529], [8.764, 5.358, 19.439], [1.101, 8.441, 24.54], [8.042, 10.19, 15.229], [6.302, 10.19, 22.588], [8.595, 1.156, 19.198], [2.372, 5.366, 16.438], [6.636, 10.387, 16.785], [1.055, 3.189, 22.582], [6.35, 1.44, 24.545], [3.584, 3.19, 22.781], [9.161, 8.442, 24.598], [5.056, 3.189, 24.172], [9.914, 0.373, 17.223], [7.719, 1.442, 23.073], [3.909, 1.441, 24.595], [7.378, 7.419, 16.519], [0.332, 2.907, 16.603], [7.721, 4.941, 23.072], [4.82, 4.44, 19.674], [3.93, 5.123, 18.084], [1.286, 10.076, 20.396], [1.053, 10.189, 22.583], [5.232, 1.681, 19.751], [1.053, 6.691, 22.583], [9.162, 4.943, 24.597], [9.538, 8.542, 18.332], [7.717, 8.442, 23.075], [2.471, 4.939, 23.066], [2.093, 1.508, 20.716], [1.336, 6.484, 20.396], [0.712, 4.787, 17.311], [10.796, 9.76, 14.577], [5.053, 10.19, 24.173], [4.536, 7.245, 17.384], [4.229, 6.634, 14.816], [2.846, 6.688, 19.019], [7.369, 3.715, 16.967], [2.47, 1.441, 23.066], [10.306, 6.691, 24.169], [8.502, 7.292, 19.426], [6.35, 4.94, 24.542], [7.534, 4.921, 20.992], [5.054, 6.689, 24.172], [6.305, 3.19, 22.588], [3.043, 8.502, 18.086], [9.823, 10.126, 19.84], [7.62, 1.638, 20.812], [3.908, 8.44, 24.594], [10.279, 4.958, 20.657], [1.101, 1.441, 24.537], [10.189, 8.024, 16.48], [2.304, 4.9, 21.016], [4.605, 10.258, 17.295], [0.998, 3.324, 20.488], [3.581, 10.191, 22.782], [8.83, 10.191, 22.785], [6.349, 8.44, 24.547], [0.821, 2.276, 12.222], [8.79, 10.406, 13.493], [5.347, 1.231, 15.308], [3.303, 9.018, 13.757], [3.669, 1.437, 18.707], [9.016, 4.78, 17.306], [10.69, 6.264, 18.617], [5.672, 9.125, 15.227], [1.584, 8.443, 12.257], [4.039, 2.966, 17.549], [5.848, 2.726, 13.612], [2.18, 9.045, 16.232], [7.501, 3.632, 18.945], [1.966, 1.014, 17.837], [1.864, 3.981, 18.698], [6.491, 5.739, 13.88], [5.773, 4.954, 16.941], [0.719, 1.076, 16.056], [7.367, 1.662, 17.363], [9.846, 1.834, 14.206], [9.106, 0.542, 11.69], [3.252, 9.97, 19.479], [7.473, 9.036, 12.558], [2.466, 5.528, 14.21], [7.211, 1.454, 13.156], [2.396, 1.25, 15.01], [1.242, 7.311, 14.335], [4.043, 10.324, 14.806], [5.836, 6.88, 15.69]]}, "run_times": ["melt and quench of 2 cells with the learned potential PET-MAD, 64 runs (173 atoms): 2,969 to 5,810 s each on 4 vCPUs (AMD EPYC, Intel Xeon).", "r²SCAN relaxation in VASP, 127 runs (173 atoms): 1,730 to 6,597 s each on 16 vCPUs (AMD EPYC, Intel Xeon).", "HSE06 single point in VASP, 4 runs (173 atoms): 1,782 to 3,195 s each on 16 vCPUs (AMD EPYC, Intel Xeon).", "r²SCAN relaxation in VASP, with no result as it passed its time limit: 24,004 s on 16 vCPUs (Intel Xeon)."]}